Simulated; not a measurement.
{"material": "amorphous Y₀.₈Mg₀.₂O₁.₄ on 4H-SiC", "family": "amorphous insulators on GaN and silicon carbide", "design": {"channel": "4H-SiC", "host": "Y", "guest": "Mg", "share": 0.2, "nitrogen": 0}, "what": "one periodic stack of amorphous Y₀.₈Mg₀.₂O₁.₄ and 4H-SiC(0001), with two interfaces", "formula": "Mg8Y32C120H24O68Si120", "method": "Quenched from the melt with the learned potential PET-MAD, and partly relaxed in r²SCAN with the channel's inner planes held. The barriers use this stack's line-up, HSE06 edges for the channel, and dielectric-dependent PBE0 edges for the vibrating glass. The channel is two mirrored halves, whose backs are capped with hydrogen and face each other across a gap.", "check_against_measurements": {"summary": "Barriers for holes were compared with 18 photoemission values from three groups, mostly of simple oxides on GaN. A change of insulator within one group's values was 0.63 eV off, against 1.03 eV for predicting no change, but among the metal oxides alone it was hardly better than predicting no change. Barriers for electrons failed the same check (1.6 eV off, no better than no change), and oxynitrides, the interface's own dipole and the other properties are unchecked.", "properties": {"barrier for holes": {"bar": "missed, with an error in a change of 0.63 eV, where 0.5 was allowed and predicting no change gives 1.03", "least_change_taken_as_resolved": "0.65 eV"}}, "failed": {"barrier for electrons": "an error in a change of 1.63 eV, against a bar of 0.50 and 1.60 for predicting no change"}}, "caveats": ["The hybrid's gaps of these glasses can miss those of real films by about 2 eV either way. Silica's is 9.9 eV against a measured 8.9 (Afanas'ev and Stesmans, 2000), and MgO's barriers on GaN are 2.3 eV for holes and 0.1 for electrons, against a measured 1.2 and 2.8 (Supardan and colleagues, 2019)."], "caution": "Some of these results are doubtful; see the notes after them.", "quench_ps": 13.8, "barriers_ev": {"electrons": -0.142, "holes": 2.817}, "r2scan_gap_at_one_k_point_ev": 2.262, "largest_force_left_ev_angstrom": 0.079, "structure_from_learned_potential": {"lattice_angstrom": [[9.228, 5.328, 0.0], [-9.228, 5.328, 0.0], [0.0, 0.0, 44.867]], "sites_fractional": [["Si", 0.9939, 0.4978, 0.6111], ["Si", 0.1654, 0.8373, 0.6108], ["Si", 0.9908, 0.9931, 0.6119], ["Si", 0.161, 0.3306, 0.6099], ["Si", 0.3309, 0.6669, 0.6098], ["Si", 0.3293, 0.1668, 0.6121], ["Si", 0.4942, 0.5009, 0.6108], ["Si", 0.6607, 0.8331, 0.6099], ["Si", 0.5, 0.0051, 0.6109], ["Si", 0.6648, 0.3338, 0.612], ["Si", 0.8309, 0.6637, 0.6107], ["Si", 0.8342, 0.1665, 0.6114], ["C", 0.1632, 0.6668, 0.5974], ["C", 0.3329, 0.0032, 0.597], ["C", 0.1608, 0.1621, 0.5977], ["C", 0.3287, 0.4993, 0.5962], ["C", 0.4958, 0.8352, 0.5965], ["C", 0.4973, 0.3337, 0.5979], ["C", 0.6638, 0.6662, 0.5971], ["C", 0.8294, 0.9985, 0.5967], ["C", 0.6674, 0.1692, 0.5974], ["C", 0.829, 0.4979, 0.5966], ["C", 0.9965, 0.8316, 0.5969], ["C", 0.9971, 0.3335, 0.5966], ["Si", 0.1659, 0.6666, 0.5549], ["Si", 0.3334, 0.0008, 0.5549], ["Si", 0.1655, 0.1653, 0.5551], ["Si", 0.3325, 0.4998, 0.5544], ["Si", 0.4992, 0.8339, 0.5545], ["Si", 0.4996, 0.3332, 0.5552], ["Si", 0.6663, 0.6665, 0.5548], ["Si", 0.8329, 0.9999, 0.5548], ["Si", 0.667, 0.1674, 0.555], ["Si", 0.8324, 0.4993, 0.5547], ["Si", 0.9993, 0.8332, 0.5548], ["Si", 0.9993, 0.3334, 0.5547], ["C", 0.1667, 0.5, 0.5408], ["C", 0.3333, 0.8333, 0.5408], ["C", 0.1667, 1.0, 0.5408], ["C", 0.3333, 0.3333, 0.5408], ["C", 0.5, 0.6667, 0.5408], ["C", 0.5, 0.1667, 0.5408], ["C", 0.6667, 0.5, 0.5408], ["C", 0.8333, 0.8333, 0.5408], ["C", 0.6667, 1.0, 0.5408], ["C", 0.8333, 0.3333, 0.5408], ["C", 0.0, 0.6667, 0.5408], ["C", 0.0, 0.1667, 0.5408], ["Si", 0.1667, 0.5, 0.4986], ["Si", 0.3333, 0.8333, 0.4986], ["Si", 0.1667, 1.0, 0.4986], ["Si", 0.3333, 0.3333, 0.4986], ["Si", 0.5, 0.6667, 0.4986], ["Si", 0.5, 0.1667, 0.4986], ["Si", 0.6667, 0.5, 0.4986], ["Si", 0.8333, 0.8333, 0.4986], ["Si", 0.6667, 1.0, 0.4986], ["Si", 0.8333, 0.3333, 0.4986], ["Si", 0.0, 0.6667, 0.4986], ["Si", 0.0, 0.1667, 0.4986], ["C", 0.1667, 0.6667, 0.4845], ["C", 0.3333, 0.0, 0.4845], ["C", 0.1667, 0.1667, 0.4845], ["C", 0.3333, 0.5, 0.4845], ["C", 0.5, 0.8333, 0.4845], ["C", 0.5, 0.3333, 0.4845], ["C", 0.6667, 0.6667, 0.4845], ["C", 0.8333, 0.0, 0.4845], ["C", 0.6667, 0.1667, 0.4845], ["C", 0.8333, 0.5, 0.4845], ["C", 0.0, 0.8333, 0.4845], ["C", 0.0, 0.3333, 0.4845], ["Si", 0.1667, 0.6667, 0.4424], ["Si", 0.3333, 0.0, 0.4424], ["Si", 0.1667, 0.1667, 0.4424], ["Si", 0.3333, 0.5, 0.4424], ["Si", 0.5, 0.8333, 0.4424], ["Si", 0.5, 0.3333, 0.4424], ["Si", 0.6667, 0.6667, 0.4424], ["Si", 0.8333, 0.0, 0.4424], ["Si", 0.6667, 0.1667, 0.4424], ["Si", 0.8333, 0.5, 0.4424], ["Si", 0.0, 0.8333, 0.4424], ["Si", 0.0, 0.3333, 0.4424], ["C", 1.0, 0.5, 0.4285], ["C", 0.1667, 0.8333, 0.4285], ["C", 0.0, 0.0, 0.4285], ["C", 0.1667, 0.3333, 0.4285], ["C", 0.3333, 0.6667, 0.4285], ["C", 0.3333, 0.1667, 0.4285], ["C", 0.5, 0.5, 0.4285], ["C", 0.6667, 0.8333, 0.4285], ["C", 0.5, 1.0, 0.4285], ["C", 0.6667, 0.3333, 0.4285], ["C", 0.8333, 0.6667, 0.4285], ["C", 0.8333, 0.1667, 0.4285], ["Si", 1.0, 0.5, 0.3863], ["Si", 0.1667, 0.8333, 0.3863], ["Si", 0.0, 0.0, 0.3863], ["Si", 0.1667, 0.3333, 0.3863], ["Si", 0.3333, 0.6667, 0.3863], ["Si", 0.3333, 0.1667, 0.3863], ["Si", 0.5, 0.5, 0.3863], ["Si", 0.6667, 0.8333, 0.3863], ["Si", 0.5, 1.0, 0.3863], ["Si", 0.6667, 0.3333, 0.3863], ["Si", 0.8333, 0.6667, 0.3863], ["Si", 0.8333, 0.1667, 0.3863], ["C", 0.1667, 0.6667, 0.3723], ["C", 0.3333, 0.0, 0.3723], ["C", 0.1667, 0.1667, 0.3723], ["C", 0.3333, 0.5, 0.3723], ["C", 0.5, 0.8333, 0.3723], ["C", 0.5, 0.3333, 0.3723], ["C", 0.6667, 0.6667, 0.3723], ["C", 0.8333, 0.0, 0.3723], ["C", 0.6667, 0.1667, 0.3723], ["C", 0.8333, 0.5, 0.3723], ["C", 0.0, 0.8333, 0.3723], ["C", 0.0, 0.3333, 0.3723], ["H", 0.1667, 0.6667, 0.3484], ["H", 0.3333, 0.0, 0.3484], ["H", 0.1667, 0.1667, 0.3484], ["H", 0.3333, 0.5, 0.3484], ["H", 0.5, 0.8333, 0.3484], ["H", 0.5, 0.3333, 0.3484], ["H", 0.6667, 0.6667, 0.3484], ["H", 0.8333, 0.0, 0.3484], ["H", 0.6667, 0.1667, 0.3484], ["H", 0.8333, 0.5, 0.3484], ["H", 0.0, 0.8333, 0.3484], ["H", 0.0, 0.3333, 0.3484], ["Si", 0.0039, 0.5046, 0.0015], ["Si", 0.1706, 0.8345, 0.9991], ["Si", 0.0016, 0.0012, 0.9977], ["Si", 0.169, 0.3391, 0.9985], ["Si", 0.3433, 0.6773, 0.9998], ["Si", 0.3392, 0.1695, 0.9979], ["Si", 0.5014, 0.5009, 0.9977], ["Si", 0.6713, 0.8352, 0.0003], ["Si", 0.5061, 0.0065, 0.0022], ["Si", 0.6705, 0.3337, 0.0017], ["Si", 0.8335, 0.665, 0.9985], ["Si", 0.8351, 0.1693, 0.0001], ["C", 0.1729, 0.6704, 0.0141], ["C", 0.3355, 0.003, 0.0138], ["C", 0.1698, 0.1697, 0.0114], ["C", 0.3363, 0.5044, 0.0126], ["C", 0.5066, 0.8387, 0.0146], ["C", 0.5019, 0.3352, 0.0133], ["C", 0.6681, 0.6664, 0.0131], ["C", 0.8377, 0.0023, 0.0135], ["C", 0.6714, 0.1697, 0.0157], ["C", 0.8359, 0.5027, 0.0145], ["C", 0.001, 0.8342, 0.0123], ["C", 0.0031, 0.336, 0.014], ["Si", 0.1681, 0.6675, 0.0561], ["Si", 0.3333, 0.0008, 0.0559], ["Si", 0.1671, 0.1671, 0.055], ["Si", 0.3337, 0.5006, 0.0554], ["Si", 0.501, 0.8339, 0.0564], ["Si", 0.4997, 0.3335, 0.0557], ["Si", 0.6669, 0.6662, 0.0556], ["Si", 0.8344, 0.0003, 0.0558], ["Si", 0.6676, 0.1672, 0.0569], ["Si", 0.8337, 0.5008, 0.0563], ["Si", 0.9998, 0.8336, 0.0553], ["Si", 0.0007, 0.3336, 0.056], ["C", 0.1667, 0.5, 0.07], ["C", 0.3333, 0.8333, 0.07], ["C", 0.1667, 1.0, 0.07], ["C", 0.3333, 0.3333, 0.07], ["C", 0.5, 0.6667, 0.07], ["C", 0.5, 0.1667, 0.07], ["C", 0.6667, 0.5, 0.07], ["C", 0.8333, 0.8333, 0.07], ["C", 0.6667, 1.0, 0.07], ["C", 0.8333, 0.3333, 0.07], ["C", 0.0, 0.6667, 0.07], ["C", 0.0, 0.1667, 0.07], ["Si", 0.1667, 0.5, 0.1122], ["Si", 0.3333, 0.8333, 0.1122], ["Si", 0.1667, 1.0, 0.1122], ["Si", 0.3333, 0.3333, 0.1122], ["Si", 0.5, 0.6667, 0.1122], ["Si", 0.5, 0.1667, 0.1122], ["Si", 0.6667, 0.5, 0.1122], ["Si", 0.8333, 0.8333, 0.1122], ["Si", 0.6667, 1.0, 0.1122], ["Si", 0.8333, 0.3333, 0.1122], ["Si", 0.0, 0.6667, 0.1122], ["Si", 0.0, 0.1667, 0.1122], ["C", 0.1667, 0.6667, 0.1263], ["C", 0.3333, 0.0, 0.1263], ["C", 0.1667, 0.1667, 0.1263], ["C", 0.3333, 0.5, 0.1263], ["C", 0.5, 0.8333, 0.1263], ["C", 0.5, 0.3333, 0.1263], ["C", 0.6667, 0.6667, 0.1263], ["C", 0.8333, 0.0, 0.1263], ["C", 0.6667, 0.1667, 0.1263], ["C", 0.8333, 0.5, 0.1263], ["C", 0.0, 0.8333, 0.1263], ["C", 0.0, 0.3333, 0.1263], ["Si", 0.1667, 0.6667, 0.1684], ["Si", 0.3333, 0.0, 0.1684], ["Si", 0.1667, 0.1667, 0.1684], ["Si", 0.3333, 0.5, 0.1684], ["Si", 0.5, 0.8333, 0.1684], ["Si", 0.5, 0.3333, 0.1684], ["Si", 0.6667, 0.6667, 0.1684], ["Si", 0.8333, 0.0, 0.1684], ["Si", 0.6667, 0.1667, 0.1684], ["Si", 0.8333, 0.5, 0.1684], ["Si", 0.0, 0.8333, 0.1684], ["Si", 0.0, 0.3333, 0.1684], ["C", 1.0, 0.5, 0.1823], ["C", 0.1667, 0.8333, 0.1823], ["C", 0.0, 0.0, 0.1823], ["C", 0.1667, 0.3333, 0.1823], ["C", 0.3333, 0.6667, 0.1823], ["C", 0.3333, 0.1667, 0.1823], ["C", 0.5, 0.5, 0.1823], ["C", 0.6667, 0.8333, 0.1823], ["C", 0.5, 1.0, 0.1823], ["C", 0.6667, 0.3333, 0.1823], ["C", 0.8333, 0.6667, 0.1823], ["C", 0.8333, 0.1667, 0.1823], ["Si", 1.0, 0.5, 0.2245], ["Si", 0.1667, 0.8333, 0.2245], ["Si", 0.0, 0.0, 0.2245], ["Si", 0.1667, 0.3333, 0.2245], ["Si", 0.3333, 0.6667, 0.2245], ["Si", 0.3333, 0.1667, 0.2245], ["Si", 0.5, 0.5, 0.2245], ["Si", 0.6667, 0.8333, 0.2245], ["Si", 0.5, 1.0, 0.2245], ["Si", 0.6667, 0.3333, 0.2245], ["Si", 0.8333, 0.6667, 0.2245], ["Si", 0.8333, 0.1667, 0.2245], ["C", 0.1667, 0.6667, 0.2385], ["C", 0.3333, 0.0, 0.2385], ["C", 0.1667, 0.1667, 0.2385], ["C", 0.3333, 0.5, 0.2385], ["C", 0.5, 0.8333, 0.2385], ["C", 0.5, 0.3333, 0.2385], ["C", 0.6667, 0.6667, 0.2385], ["C", 0.8333, 0.0, 0.2385], ["C", 0.6667, 0.1667, 0.2385], ["C", 0.8333, 0.5, 0.2385], ["C", 0.0, 0.8333, 0.2385], ["C", 0.0, 0.3333, 0.2385], ["H", 0.1667, 0.6667, 0.2624], ["H", 0.3333, 0.0, 0.2624], ["H", 0.1667, 0.1667, 0.2624], ["H", 0.3333, 0.5, 0.2624], ["H", 0.5, 0.8333, 0.2624], ["H", 0.5, 0.3333, 0.2624], ["H", 0.6667, 0.6667, 0.2624], ["H", 0.8333, 0.0, 0.2624], ["H", 0.6667, 0.1667, 0.2624], ["H", 0.8333, 0.5, 0.2624], ["H", 0.0, 0.8333, 0.2624], ["H", 0.0, 0.3333, 0.2624], ["O", 0.0014, 0.0023, 0.9599], ["O", 0.4268, 0.9953, 0.9099], ["Y", 0.6971, 0.1564, 0.6801], ["O", 0.4272, 0.5923, 0.8179], ["Y", 0.7822, 0.011, 0.741], ["O", 0.946, 0.9608, 0.8503], ["Y", 0.02, 0.2938, 0.8025], ["O", 0.9342, 0.1917, 0.7136], ["O", 0.4594, 0.414, 0.756], ["O", 0.5964, 0.6269, 0.9004], ["O", 0.6006, 0.3413, 0.9105], ["Y", 0.8755, 0.5331, 0.8033], ["O", 0.6276, 0.0841, 0.7525], ["O", 0.7734, 0.3504, 0.7072], ["Y", 0.1772, 0.1715, 0.8585], ["Y", 0.404, 0.9261, 0.8637], ["O", 0.8291, 0.6558, 0.6472], ["Y", 0.9784, 0.1742, 0.9312], ["O", 0.4767, 0.5006, 0.6471], ["Y", 0.0751, 0.1576, 0.6804], ["O", 0.8344, 0.8443, 0.7235], ["O", 0.3425, 0.8625, 0.6945], ["Mg", 0.831, 0.5072, 0.6749], ["O", 0.9884, 0.625, 0.7061], ["O", 0.8123, 0.0802, 0.8061], ["O", 0.1575, 0.3266, 0.6462], ["Y", 0.4296, 0.8878, 0.7374], ["O", 0.1861, 0.1807, 0.9075], ["O", 0.9834, 0.8151, 0.9071], ["Y", 0.4257, 0.4079, 0.9183], ["O", 0.7781, 0.9915, 0.909], ["Mg", 0.3101, 0.482, 0.733], ["Y", 0.0164, 0.7998, 0.7356], ["Y", 0.2866, 0.1709, 0.74], ["O", 0.652, 0.5637, 0.7002], ["O", 0.0054, 0.5138, 0.9651], ["Y", 0.6418, 0.6448, 0.747], ["O", 0.2946, 0.331, 0.7023], ["Y", 0.1769, 0.9816, 0.9317], ["O", 0.1486, 0.0081, 0.7054], ["Y", 0.9909, 0.4191, 0.7287], ["O", 0.3619, 0.7009, 0.9627], ["Y", 0.7711, 0.7802, 0.6762], ["O", 0.1561, 0.4284, 0.7632], ["O", 0.8241, 0.6499, 0.9615], ["Mg", 0.5197, 0.1723, 0.94], ["O", 0.1986, 0.5207, 0.7019], ["O", 0.5087, 0.0143, 0.6477], ["O", 0.8362, 0.1703, 0.964], ["Y", 0.8271, 0.4689, 0.9348], ["Y", 0.7816, 0.7807, 0.9275], ["Mg", 0.4682, 0.6222, 0.8671], ["O", 0.9695, 0.977, 0.6486], ["O", 0.4929, 0.4948, 0.9616], ["Y", 0.2744, 0.6364, 0.7889], ["O", 0.2897, 0.5217, 0.8945], ["O", 0.8691, 0.5278, 0.8572], ["O", 0.6305, 0.1407, 0.8512], ["Y", 0.0215, 0.7819, 0.8614], ["O", 0.5663, 0.8397, 0.8566], ["O", 0.5197, 0.0209, 0.9659], ["Y", 0.4254, 0.381, 0.807], ["O", 0.0766, 0.5142, 0.8163], ["O", 0.1746, 0.834, 0.9632], ["O", 0.6668, 0.3359, 0.6494], ["Y", 0.542, 0.8906, 0.9349], ["O", 0.6314, 0.9355, 0.7028], ["Y", 0.0739, 0.4863, 0.8671], ["O", 0.1897, 0.2275, 0.8089], ["O", 0.9832, 0.5004, 0.6474], ["O", 0.4657, 0.1814, 0.7113], ["Y", 0.6421, 0.3238, 0.7469], ["Mg", 0.4915, 0.8438, 0.6684], ["Y", 0.79, 0.0454, 0.861], ["O", 0.674, 0.3239, 0.9655], ["O", 0.4328, 0.8899, 0.8051], ["Mg", 0.298, 0.0065, 0.6762], ["O", 0.173, 0.8495, 0.6468], ["Mg", 0.5704, 0.8059, 0.8126], ["O", 0.1931, 0.7256, 0.8695], ["Y", 0.4969, 0.3547, 0.679], ["O", 0.3489, 0.1669, 0.9607], ["O", 0.426, 0.354, 0.857], ["Y", 0.2429, 0.945, 0.7977], ["Y", 0.6271, 0.1379, 0.8008], ["O", 0.244, 0.9971, 0.8467], ["O", 0.3366, 0.6664, 0.647], ["O", 0.4202, 0.1424, 0.7768], ["Y", 0.9262, 0.9309, 0.8025], ["O", 0.8034, 0.5848, 0.7601], ["O", 0.2059, 0.7807, 0.7613], ["Y", 0.1579, 0.6714, 0.6748], ["O", 0.6718, 0.8345, 0.9637], ["O", 0.8476, 0.3427, 0.7738], ["Mg", 0.3023, 0.485, 0.6686], ["O", 0.0116, 0.2576, 0.8539], ["O", 0.4359, 0.6862, 0.7492], ["Y", 0.6354, 0.3487, 0.8622], ["O", 0.164, 0.3493, 0.961], ["O", 0.3291, 0.1682, 0.649], ["O", 0.6444, 0.8278, 0.6462], ["O", 0.8442, 0.1667, 0.6476], ["O", 0.7134, 0.8185, 0.7819], ["O", 0.9987, 0.7728, 0.8111], ["Y", 0.185, 0.5375, 0.9367], ["O", 0.0979, 0.9921, 0.7678], ["O", 0.6375, 0.3654, 0.8104], ["O", 0.9743, 0.3981, 0.9111]]}, "structure_after_r2scan": {"lattice_angstrom": [[9.228, 5.328, 0.0], [-9.228, 5.328, 0.0], [0.0, 0.0, 44.867]], "sites_fractional": [["Si", 0.9936, 0.4955, 0.6111], ["Si", 0.1651, 0.8349, 0.6107], ["Si", 0.9904, 0.9911, 0.6118], ["Si", 0.1607, 0.3285, 0.61], ["Si", 0.3306, 0.6643, 0.6097], ["Si", 0.3283, 0.1643, 0.612], ["Si", 0.4944, 0.4995, 0.6109], ["Si", 0.6607, 0.8312, 0.6099], ["Si", 0.499, 0.0025, 0.6108], ["Si", 0.6647, 0.3316, 0.6118], ["Si", 0.8312, 0.6617, 0.6106], ["Si", 0.8338, 0.1645, 0.6114], ["C", 0.163, 0.6648, 0.5975], ["C", 0.3322, 0.0011, 0.597], ["C", 0.1605, 0.1606, 0.5977], ["C", 0.3287, 0.4972, 0.5964], ["C", 0.4957, 0.8332, 0.5966], ["C", 0.497, 0.332, 0.5982], ["C", 0.664, 0.6647, 0.5972], ["C", 0.8291, 0.9968, 0.5968], ["C", 0.6667, 0.1669, 0.5974], ["C", 0.829, 0.4961, 0.5966], ["C", 0.9965, 0.8299, 0.597], ["C", 0.997, 0.3316, 0.5967], ["Si", 0.1658, 0.6662, 0.5549], ["Si", 0.3333, 0.0005, 0.5549], ["Si", 0.1653, 0.1649, 0.5551], ["Si", 0.3324, 0.4994, 0.5545], ["Si", 0.4992, 0.8336, 0.5545], ["Si", 0.4996, 0.3329, 0.5552], ["Si", 0.6663, 0.6662, 0.5548], ["Si", 0.8328, 0.9995, 0.5548], ["Si", 0.667, 0.167, 0.555], ["Si", 0.8323, 0.499, 0.5547], ["Si", 0.9993, 0.8329, 0.5548], ["Si", 0.9993, 0.3331, 0.5547], ["C", 0.1667, 0.5, 0.5408], ["C", 0.3333, 0.8333, 0.5408], ["C", 0.1667, 1.0, 0.5408], ["C", 0.3333, 0.3333, 0.5408], ["C", 0.5, 0.6667, 0.5408], ["C", 0.5, 0.1667, 0.5408], ["C", 0.6667, 0.5, 0.5408], ["C", 0.8333, 0.8333, 0.5408], ["C", 0.6667, 1.0, 0.5408], ["C", 0.8333, 0.3333, 0.5408], ["C", 0.0, 0.6667, 0.5408], ["C", 0.0, 0.1667, 0.5408], ["Si", 0.1667, 0.5, 0.4986], ["Si", 0.3333, 0.8333, 0.4986], ["Si", 0.1667, 1.0, 0.4986], ["Si", 0.3333, 0.3333, 0.4986], ["Si", 0.5, 0.6667, 0.4986], ["Si", 0.5, 0.1667, 0.4986], ["Si", 0.6667, 0.5, 0.4986], ["Si", 0.8333, 0.8333, 0.4986], ["Si", 0.6667, 1.0, 0.4986], ["Si", 0.8333, 0.3333, 0.4986], ["Si", 0.0, 0.6667, 0.4986], ["Si", 0.0, 0.1667, 0.4986], ["C", 0.1667, 0.6667, 0.4845], ["C", 0.3333, 0.0, 0.4845], ["C", 0.1667, 0.1667, 0.4845], ["C", 0.3333, 0.5, 0.4845], ["C", 0.5, 0.8333, 0.4845], ["C", 0.5, 0.3333, 0.4845], ["C", 0.6667, 0.6667, 0.4845], ["C", 0.8333, 0.0, 0.4845], ["C", 0.6667, 0.1667, 0.4845], ["C", 0.8333, 0.5, 0.4845], ["C", 0.0, 0.8333, 0.4845], ["C", 0.0, 0.3333, 0.4845], ["Si", 0.1667, 0.6667, 0.4424], ["Si", 0.3333, 0.0, 0.4424], ["Si", 0.1667, 0.1667, 0.4424], ["Si", 0.3333, 0.5, 0.4424], ["Si", 0.5, 0.8333, 0.4424], ["Si", 0.5, 0.3333, 0.4424], ["Si", 0.6667, 0.6667, 0.4424], ["Si", 0.8333, 0.0, 0.4424], ["Si", 0.6667, 0.1667, 0.4424], ["Si", 0.8333, 0.5, 0.4424], ["Si", 0.0, 0.8333, 0.4424], ["Si", 0.0, 0.3333, 0.4424], ["C", 1.0, 0.5, 0.4285], ["C", 0.1667, 0.8333, 0.4285], ["C", 0.0, 0.0, 0.4285], ["C", 0.1667, 0.3333, 0.4285], ["C", 0.3333, 0.6667, 0.4285], ["C", 0.3333, 0.1667, 0.4285], ["C", 0.5, 0.5, 0.4285], ["C", 0.6667, 0.8333, 0.4285], ["C", 0.5, 1.0, 0.4285], ["C", 0.6667, 0.3333, 0.4285], ["C", 0.8333, 0.6667, 0.4285], ["C", 0.8333, 0.1667, 0.4285], ["Si", 1.0, 0.5, 0.3863], ["Si", 0.1667, 0.8333, 0.3863], ["Si", 0.0, 0.0, 0.3863], ["Si", 0.1667, 0.3333, 0.3863], ["Si", 0.3333, 0.6667, 0.3863], ["Si", 0.3333, 0.1667, 0.3863], ["Si", 0.5, 0.5, 0.3863], ["Si", 0.6667, 0.8333, 0.3863], ["Si", 0.5, 1.0, 0.3863], ["Si", 0.6667, 0.3333, 0.3863], ["Si", 0.8333, 0.6667, 0.3863], ["Si", 0.8333, 0.1667, 0.3863], ["C", 0.1667, 0.6667, 0.3723], ["C", 0.3333, 0.0, 0.3723], ["C", 0.1667, 0.1667, 0.3723], ["C", 0.3333, 0.5, 0.3723], ["C", 0.5, 0.8333, 0.3723], ["C", 0.5, 0.3333, 0.3723], ["C", 0.6667, 0.6667, 0.3723], ["C", 0.8333, 0.0, 0.3723], ["C", 0.6667, 0.1667, 0.3723], ["C", 0.8333, 0.5, 0.3723], ["C", 0.0, 0.8333, 0.3723], ["C", 0.0, 0.3333, 0.3723], ["H", 0.1667, 0.6667, 0.3484], ["H", 0.3333, 0.0, 0.3484], ["H", 0.1667, 0.1667, 0.3484], ["H", 0.3333, 0.5, 0.3484], ["H", 0.5, 0.8333, 0.3484], ["H", 0.5, 0.3333, 0.3484], ["H", 0.6667, 0.6667, 0.3484], ["H", 0.8333, 0.0, 0.3484], ["H", 0.6667, 0.1667, 0.3484], ["H", 0.8333, 0.5, 0.3484], ["H", 0.0, 0.8333, 0.3484], ["H", 0.0, 0.3333, 0.3484], ["Si", 0.0031, 0.5033, 0.0017], ["Si", 0.1702, 0.8332, 0.9995], ["Si", 0.0014, 0.0001, 0.9981], ["Si", 0.1688, 0.3379, 0.9988], ["Si", 0.3421, 0.6752, 0.0002], ["Si", 0.3393, 0.1686, 0.9981], ["Si", 0.5011, 0.4999, 0.9981], ["Si", 0.6708, 0.8341, 0.0005], ["Si", 0.5056, 0.0051, 0.0023], ["Si", 0.67, 0.3326, 0.0018], ["Si", 0.8334, 0.6645, 0.999], ["Si", 0.8348, 0.1683, 0.0002], ["C", 0.1721, 0.6691, 0.0142], ["C", 0.3354, 0.0019, 0.0139], ["C", 0.1699, 0.1689, 0.0114], ["C", 0.336, 0.5032, 0.0128], ["C", 0.506, 0.8374, 0.0147], ["C", 0.5019, 0.3345, 0.0134], ["C", 0.6679, 0.6658, 0.0133], ["C", 0.8373, 0.0013, 0.0135], ["C", 0.671, 0.1687, 0.0157], ["C", 0.8356, 0.5018, 0.0145], ["C", 0.0011, 0.8336, 0.0125], ["C", 0.0027, 0.335, 0.014], ["Si", 0.1679, 0.6672, 0.0562], ["Si", 0.3333, 0.0005, 0.0559], ["Si", 0.1672, 0.1669, 0.0551], ["Si", 0.3336, 0.5004, 0.0555], ["Si", 0.5009, 0.8337, 0.0565], ["Si", 0.4998, 0.3333, 0.0557], ["Si", 0.6668, 0.6661, 0.0556], ["Si", 0.8343, 0.0001, 0.0558], ["Si", 0.6676, 0.167, 0.0568], ["Si", 0.8335, 0.5005, 0.0564], ["Si", 0.9997, 0.8333, 0.0553], ["Si", 0.0005, 0.3334, 0.056], ["C", 0.1667, 0.5, 0.07], ["C", 0.3333, 0.8333, 0.07], ["C", 0.1667, 1.0, 0.07], ["C", 0.3333, 0.3333, 0.07], ["C", 0.5, 0.6667, 0.07], ["C", 0.5, 0.1667, 0.07], ["C", 0.6667, 0.5, 0.07], ["C", 0.8333, 0.8333, 0.07], ["C", 0.6667, 1.0, 0.07], ["C", 0.8333, 0.3333, 0.07], ["C", 0.0, 0.6667, 0.07], ["C", 0.0, 0.1667, 0.07], ["Si", 0.1667, 0.5, 0.1122], ["Si", 0.3333, 0.8333, 0.1122], ["Si", 0.1667, 1.0, 0.1122], ["Si", 0.3333, 0.3333, 0.1122], ["Si", 0.5, 0.6667, 0.1122], ["Si", 0.5, 0.1667, 0.1122], ["Si", 0.6667, 0.5, 0.1122], ["Si", 0.8333, 0.8333, 0.1122], ["Si", 0.6667, 1.0, 0.1122], ["Si", 0.8333, 0.3333, 0.1122], ["Si", 0.0, 0.6667, 0.1122], ["Si", 0.0, 0.1667, 0.1122], ["C", 0.1667, 0.6667, 0.1263], ["C", 0.3333, 0.0, 0.1263], ["C", 0.1667, 0.1667, 0.1263], ["C", 0.3333, 0.5, 0.1263], ["C", 0.5, 0.8333, 0.1263], ["C", 0.5, 0.3333, 0.1263], ["C", 0.6667, 0.6667, 0.1263], ["C", 0.8333, 0.0, 0.1263], ["C", 0.6667, 0.1667, 0.1263], ["C", 0.8333, 0.5, 0.1263], ["C", 0.0, 0.8333, 0.1263], ["C", 0.0, 0.3333, 0.1263], ["Si", 0.1667, 0.6667, 0.1684], ["Si", 0.3333, 0.0, 0.1684], ["Si", 0.1667, 0.1667, 0.1684], ["Si", 0.3333, 0.5, 0.1684], ["Si", 0.5, 0.8333, 0.1684], ["Si", 0.5, 0.3333, 0.1684], ["Si", 0.6667, 0.6667, 0.1684], ["Si", 0.8333, 0.0, 0.1684], ["Si", 0.6667, 0.1667, 0.1684], ["Si", 0.8333, 0.5, 0.1684], ["Si", 0.0, 0.8333, 0.1684], ["Si", 0.0, 0.3333, 0.1684], ["C", 1.0, 0.5, 0.1823], ["C", 0.1667, 0.8333, 0.1823], ["C", 0.0, 0.0, 0.1823], ["C", 0.1667, 0.3333, 0.1823], ["C", 0.3333, 0.6667, 0.1823], ["C", 0.3333, 0.1667, 0.1823], ["C", 0.5, 0.5, 0.1823], ["C", 0.6667, 0.8333, 0.1823], ["C", 0.5, 1.0, 0.1823], ["C", 0.6667, 0.3333, 0.1823], ["C", 0.8333, 0.6667, 0.1823], ["C", 0.8333, 0.1667, 0.1823], ["Si", 1.0, 0.5, 0.2245], ["Si", 0.1667, 0.8333, 0.2245], ["Si", 0.0, 0.0, 0.2245], ["Si", 0.1667, 0.3333, 0.2245], ["Si", 0.3333, 0.6667, 0.2245], ["Si", 0.3333, 0.1667, 0.2245], ["Si", 0.5, 0.5, 0.2245], ["Si", 0.6667, 0.8333, 0.2245], ["Si", 0.5, 1.0, 0.2245], ["Si", 0.6667, 0.3333, 0.2245], ["Si", 0.8333, 0.6667, 0.2245], ["Si", 0.8333, 0.1667, 0.2245], ["C", 0.1667, 0.6667, 0.2385], ["C", 0.3333, 0.0, 0.2385], ["C", 0.1667, 0.1667, 0.2385], ["C", 0.3333, 0.5, 0.2385], ["C", 0.5, 0.8333, 0.2385], ["C", 0.5, 0.3333, 0.2385], ["C", 0.6667, 0.6667, 0.2385], ["C", 0.8333, 0.0, 0.2385], ["C", 0.6667, 0.1667, 0.2385], ["C", 0.8333, 0.5, 0.2385], ["C", 0.0, 0.8333, 0.2385], ["C", 0.0, 0.3333, 0.2385], ["H", 0.1667, 0.6667, 0.2624], ["H", 0.3333, 0.0, 0.2624], ["H", 0.1667, 0.1667, 0.2624], ["H", 0.3333, 0.5, 0.2624], ["H", 0.5, 0.8333, 0.2624], ["H", 0.5, 0.3333, 0.2624], ["H", 0.6667, 0.6667, 0.2624], ["H", 0.8333, 0.0, 0.2624], ["H", 0.6667, 0.1667, 0.2624], ["H", 0.8333, 0.5, 0.2624], ["H", 0.0, 0.8333, 0.2624], ["H", 0.0, 0.3333, 0.2624], ["O", 0.0013, 0.0004, 0.9602], ["O", 0.4281, 0.9928, 0.9097], ["Y", 0.6941, 0.1523, 0.6793], ["O", 0.431, 0.5871, 0.8176], ["Y", 0.7825, 0.0044, 0.7403], ["O", 0.9479, 0.9567, 0.8506], ["Y", 0.0216, 0.2899, 0.803], ["O", 0.9415, 0.1863, 0.7147], ["O", 0.4626, 0.409, 0.756], ["O", 0.5981, 0.6221, 0.9007], ["O", 0.6001, 0.3377, 0.9105], ["Y", 0.8788, 0.5292, 0.8035], ["O", 0.6293, 0.0775, 0.753], ["O", 0.7779, 0.3452, 0.7073], ["Y", 0.1783, 0.1674, 0.8591], ["Y", 0.4058, 0.9229, 0.8638], ["O", 0.8292, 0.6519, 0.6472], ["Y", 0.9788, 0.172, 0.9319], ["O", 0.4788, 0.4995, 0.6474], ["Y", 0.0788, 0.1528, 0.6799], ["O", 0.8353, 0.8381, 0.7232], ["O", 0.342, 0.8568, 0.6948], ["Mg", 0.8315, 0.5026, 0.6748], ["O", 0.9896, 0.6197, 0.7061], ["O", 0.8137, 0.0761, 0.8072], ["O", 0.1585, 0.3239, 0.6464], ["Y", 0.4311, 0.882, 0.7372], ["O", 0.1866, 0.1782, 0.9077], ["O", 0.9833, 0.8111, 0.9074], ["Y", 0.4256, 0.4042, 0.9191], ["O", 0.7789, 0.988, 0.9092], ["Mg", 0.3133, 0.4772, 0.7332], ["Y", 0.0189, 0.7954, 0.7351], ["Y", 0.29, 0.1663, 0.7396], ["O", 0.6534, 0.5569, 0.7006], ["O", 0.0047, 0.5118, 0.9653], ["Y", 0.6454, 0.6406, 0.7472], ["O", 0.2966, 0.3259, 0.7025], ["Y", 0.1763, 0.979, 0.9324], ["O", 0.1518, 0.0028, 0.7054], ["Y", 0.995, 0.4135, 0.7286], ["O", 0.3595, 0.697, 0.963], ["Y", 0.7715, 0.7752, 0.6757], ["O", 0.1596, 0.4227, 0.7636], ["O", 0.8242, 0.65, 0.9619], ["Mg", 0.5206, 0.1698, 0.9404], ["O", 0.2014, 0.5179, 0.7022], ["O", 0.506, 0.0103, 0.6478], ["O", 0.8366, 0.1686, 0.9641], ["Y", 0.8267, 0.4695, 0.9354], ["Y", 0.7821, 0.7796, 0.928], ["Mg", 0.4708, 0.6183, 0.8674], ["O", 0.9696, 0.9732, 0.6486], ["O", 0.4928, 0.4936, 0.9619], ["Y", 0.278, 0.6314, 0.7888], ["O", 0.2901, 0.5186, 0.8946], ["O", 0.8707, 0.5246, 0.8567], ["O", 0.6313, 0.1368, 0.8512], ["Y", 0.0228, 0.7781, 0.8619], ["O", 0.5683, 0.8352, 0.8567], ["O", 0.519, 0.0175, 0.966], ["Y", 0.425, 0.3728, 0.8069], ["O", 0.0809, 0.5108, 0.8167], ["O", 0.174, 0.8322, 0.9635], ["O", 0.6664, 0.3318, 0.6495], ["Y", 0.5377, 0.8846, 0.9354], ["O", 0.6302, 0.9312, 0.7028], ["Y", 0.0774, 0.4836, 0.8677], ["O", 0.188, 0.2198, 0.8093], ["O", 0.9835, 0.4962, 0.6474], ["O", 0.4701, 0.1788, 0.7111], ["Y", 0.647, 0.3225, 0.7464], ["Mg", 0.4908, 0.8395, 0.6682], ["Y", 0.791, 0.041, 0.8614], ["O", 0.674, 0.3233, 0.9656], ["O", 0.4345, 0.8847, 0.8056], ["Mg", 0.2996, 0.0015, 0.6756], ["O", 0.1731, 0.8446, 0.6469], ["Mg", 0.5737, 0.8017, 0.8126], ["O", 0.1947, 0.7233, 0.8705], ["Y", 0.4969, 0.3502, 0.6781], ["O", 0.3487, 0.1647, 0.9608], ["O", 0.4261, 0.3474, 0.8567], ["Y", 0.244, 0.9386, 0.7979], ["Y", 0.6292, 0.1343, 0.8008], ["O", 0.2456, 0.9923, 0.8468], ["O", 0.3359, 0.6624, 0.6471], ["O", 0.421, 0.1366, 0.777], ["Y", 0.9334, 0.9322, 0.8026], ["O", 0.8051, 0.5784, 0.7603], ["O", 0.2072, 0.7738, 0.7618], ["Y", 0.1578, 0.6667, 0.6743], ["O", 0.6705, 0.8323, 0.9638], ["O", 0.8503, 0.3376, 0.7745], ["Mg", 0.3035, 0.482, 0.6686], ["O", 0.0132, 0.2542, 0.8542], ["O", 0.4404, 0.682, 0.7493], ["Y", 0.6366, 0.3446, 0.8626], ["O", 0.1634, 0.3482, 0.9612], ["O", 0.3271, 0.1647, 0.6491], ["O", 0.6453, 0.8254, 0.6464], ["O", 0.8423, 0.1633, 0.6477], ["O", 0.7198, 0.8165, 0.7821], ["O", 0.0004, 0.7694, 0.8115], ["Y", 0.1834, 0.5351, 0.9371], ["O", 0.102, 0.9869, 0.7676], ["O", 0.64, 0.3619, 0.8108], ["O", 0.9738, 0.398, 0.9111]]}, "definitions": "The barrier for holes is the channel's valence edge less the insulator's, and that for electrons is the insulator's conduction edge less the channel's. By our own rule, the glass's valence edge passes over one filled level for every 20 anions, which in oxides usually puts it 0.2 to 0.7 eV under the highest, and with nitrogen can put it further. Its conduction edge passes over up to as many empty levels that are spread over fewer than ten atoms.", "notes_on_the_results": {"known_limit": "Against 12 measured cases on GaN and SiC, ten of this method's conduction edges were within about 0.8 eV, as often high as low. MgO's was about 3 eV too low, and that of an oxide of Al and Ti 1.5 eV too high. So a change in the barrier for electrons between insulators was no better than predicting none. "}, "run_times": ["r²SCAN and HSE06 on the channel's crystal (8 atoms): 8 s on 16 vCPUs (Intel Xeon).", "melt, quench and vibrations of the glass with PET-MAD, 6 runs (108 atoms): 1,664 to 1,764 s each on 4 vCPUs (AMD EPYC).", "r²SCAN relaxation of the glass in the DFT code, 6 runs (108 atoms): 193 to 602 s each on 16 vCPUs (AMD EPYC, Intel Xeon).", "levels of the glass in the DFT code, once with HSE06 and twice with dielectric-dependent PBE0, 6 runs (108 atoms): 225 to 496 s each on 16 vCPUs (AMD EPYC, Intel Xeon).", "melt and quench of the insulator on the channel with PET-MAD, 10 runs (276 atoms): 1,029 to 1,886 s each on 16 vCPUs (AMD EPYC).", "r²SCAN relaxation of the stack in the DFT code, 10 runs (372 atoms): 174 to 323 s each on 16 vCPUs (AMD EPYC)."]}